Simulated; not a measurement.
{"formula": "Na6CoSe4", "space_group": "P6_3mc", "property": "lattice thermal conductivity", "of": {"temperature_K": 600}, "method": {"name": "the phonons' Boltzmann equation with three-phonon, four-phonon and isotope scattering but none by spins, and wave-like tunnelling between branches, on forces from r²SCAN", "program": "The DFT code, phono3py 4.13 and FourPhonon 1.3, with our own scripts for the force constants", "known_error": "In our tests near 300 K, some in PBEsol, crystals that were too anharmonic for this method or had imaginary modes came out at 0.3 to 4 times the measured value."}, "notes": ["The crystal is taken as perfectly ordered, and any mixing of its elements on one kind of site, as in a solid solution, would usually lower the conductivity, and greatly if their masses differ widely.", "The forces are those of the antiferromagnetic state that was calculated, at 0 K. Heat that the spins carry is left out, and so is their scattering of phonons. That scattering would lower the lattice's part, above all where the spins are disordered. In our test at 300 K, MnF₂, MnO and MnTe, and NiO and Fe₂O₃ with a U, came out at 0.7 to 1.4 times their measured conductivities, but Cr₂O₃ at 3.4 times.", "An element's sites are numbered in the order in which the structure lists them.", "Wavevectors q are in the reciprocal axes of the conventional cell.", "The remaining notes are on the crystal's structure and ground state.", "r²SCAN can choose the wrong magnetic order, or give one to a crystal that really has none."], "caution": "Some of these results are doubtful; see the notes after them.", "structure": {"cell": {"a": 9.256, "c": 7.134}, "sites": [["Na", "6c", 0.1482, 0.8518, 0], ["Na", "6c", 0.471, 0.529, 0.3265], ["Co", "2b", "1/3", "2/3", 0.71], ["Se", "2b", "1/3", "2/3", 0.0527], ["Se", "6c", 0.1884, 0.8116, 0.6021]], "relaxed_in": "r²SCAN", "starting_structure": "a calculated one from the Materials Project"}, "values": {"conductivity_W_per_m_K": null}, "ground_state": {"method": "r²SCAN", "program": "dft", "energy_above_hull_meV_per_atom": 0, "magnetic_order": "antiferromagnetic"}, "notes_on_the_results": {"notes": ["The conductivity isn't settled, since in displacements as large as thermal motion's at 600 K the cubic forces are 38.9% of the harmonic ones, and we trust force constants of the lattice at rest only up to 30%. The fitted force constants give no imaginary phonon.", "Its phonons' widths are on average 9.3% of their frequencies, where we trust this perturbation theory only up to 8%. Without four-phonon scattering, whose calculated rates are unsure once they are so high, the mean width would be 5.1%. The solution itself came to 0.62 W/(m K), as a mean over directions. That and the figures below may be far off, and count as no values. In our tests, crystals that were too anharmonic mostly came out at 0.4 to 0.9 times their measured conductivities, but CuI at 4 times. The force constants were fitted to the forces in 64 randomly displaced supercells, with Born charges found by perturbation theory with PBEsol+U, on the crystal as relaxed in that, with a U of 3.32 eV on Co.", "By direction, the solution came to 0.60 W/(m K) in the plane of a and b, and 0.67 along c.", "The heat capacity is 1.70 MJ/(m³ K). In displacements as large as classical thermal motion's, the cubic forces are 39% of the harmonic ones. The strongest bonds set that figure, which says little of a loosely held atom. Over all the modes, most of which carry little heat, the phonons' widths are on average 9.3% of their frequencies, and would be 5.1% without four-phonon scattering. Four-phonon collisions make 23% of the scattering of those that carry the heat.", "Half of the heat is carried by phonons below 32 cm⁻¹, and nine tenths below 87, in a spectrum that reaches 244. Half is carried by free paths of over 6.5 nm, in modes that hold 0.67% of the heat capacity. Half is carried by phonons that are faster than 1.8 km/s, and half by those that live longer than 3.3 ps. These medians follow whichever modes still carry the heat, so more scattering can raise them.", "By frequency, in steps of 20 cm⁻¹ from zero, the shares of the heat are 21, 41, 15, 10, 5, 3 and 1%, with 4% above 140. By branch, counted from the lowest at each wavevector, the first 6 carry 21, 28, 23, 3, 3 and 2%, and the other 60 together 21%.", "These are the 8 modes with the largest shares of the heat on this mesh of 343 wavevectors, each with its number of equivalent wavevectors, its frequency, speed and lifetime, and their joint share: branch 3 at q = (1/7, 0, 1/7), ×12, 32 cm⁻¹, 3.4 km/s, 5.0 ps, 7.3%; branch 2 at q = (1/7, 0, 1/7), ×12, 19 cm⁻¹, 2.0 km/s, 11 ps, 5.7%; branch 2 at q = (1/7, 0, 0), ×6, 12 cm⁻¹, 2.0 km/s, 22 ps, 5.5%; branch 3 at q = (0, 0, 1/7), ×2, 25 cm⁻¹, 3.6 km/s, 11 ps, 4.1%; branch 1 at q = (1/7, 0, 1/7), ×12, 18 cm⁻¹, 1.9 km/s, 7.9 ps, 3.7%; branch 3 at q = (1/7, 0, 0), ×6, 23 cm⁻¹, 3.8 km/s, 3.3 ps, 3.2%; branch 1 at q = (1/7, 0, 0), ×6, 12 cm⁻¹, 1.9 km/s, 12 ps, 2.8%; branch 1 at q = (1/7, 1/7, 1/7), ×12, 24 cm⁻¹, 1.8 km/s, 6.3 ps, 2.0%. The modes nearest Γ also stand for the longer waves that the mesh misses, so their shares, and those of the lowest frequencies, depend on the mesh. The four-phonon rates are sampled at random, so the lifetime and share of a mode that is scattered mostly that way can be far off.", "It would be 20% higher without four-phonon scattering, the same with one isotope of each element, and the same by relaxation times. Tunnelling between modes gives 45% of it, or 0.28 W/(m K), which is left out of the shares of the heat above. Our own correction for the longest sound waves, which phono3py's mesh samples poorly, gives 9% of the conductivity. In grains of 100 nm, whose walls scatter every phonon, it is 0.58 W/(m K), or 94% as much. That includes 0.28 W/(m K) of tunnelling, which was calculated again with the walls' scattering added to the modes' widths. Of the heat in those grains, tunnelling aside, half is carried below 33 cm⁻¹ and nine tenths below 91, and the lowest three branches carry 69%. With tunnelling, the conductivity within such a grain is 0.56 W/(m K) along a, 0.56 along b and 0.62 along c. Tunnelling isn't calculated again for the mean values without four-phonon scattering and with one isotope of each element, but is held at 0.28 W/(m K).", "By the fitted force constants, the lowest optical mode at Γ is 55 cm⁻¹, moving the atoms mostly perpendicular to c, with 71% of its kinetic energy on Se (49% on Se1 and 21% on Se2) and 27% on Na (15% on Na1 and 12% on Na2); and the lowest mode of the waves that double the cell, at M, is 34 cm⁻¹, moving the atoms mostly perpendicular to c, with 62% of its kinetic energy on Se (47% on Se2 and 15% on Se1), 23% on Na (12% on Na2 and 10% on Na1) and 15% on Co. Under 40 cm⁻¹ the fit can be off by tens of cm⁻¹, and can hide a weak instability. A mode can be low because its atoms are heavy, so these shares needn't show which atom is held most loosely.", "At 600 K its phonons are strongly damped. Heat then also shifts their frequencies, which is left out, and can change the value by a third or more.", "A separate calculation of its harmonic spectrum, by frozen waves, found no imaginary mode at its own wavevectors.", "The remaining notes are on the crystal's structure and ground state.", "Without a U, the gap in r²SCAN of a compound with moments on an open d shell can be several times too narrow."]}, "run_times": {"this_property": ["Drawing of randomly displaced supercells: 2 s on 4 vCPUs (AMD EPYC).", "r²SCAN single point, 68 runs (spin-polarised): from 22 s (88 atoms, 2 k-points) to 2.9 min (110 atoms, 12 k-points) on 16 vCPUs, summing to 55 min.", "PBEsol+U single point, 4 runs (22 atoms, spin-polarised): from 13 s (12 k-points, light settings) to 37 s (36 k-points) on 4 vCPUs (AMD EPYC), summing to 1.7 min.", "PBEsol+U single point (22 atoms, 96 k-points, spin-polarised): 19 s on 16 vCPUs (AMD EPYC).", "PBEsol+U search for the lowest filling of the orbitals, 2 runs (22 atoms, 2×2×2 k-mesh, spin-polarised, light settings): 22 to 44 s each on 4 vCPUs (AMD EPYC).", "PBEsol+U relaxation (22 atoms, 36 k-points, spin-polarised, 4 steps): 23 s on 16 vCPUs (AMD EPYC).", "PBEsol+U single point with band energies, 2 runs (22 atoms, 96 k-points, spin-polarised): 33 s (bands at 27 k-points) and 35 s (bands at 50 k-points) on 16 vCPUs (AMD EPYC).", "PBEsol+U DFPT permittivity and Born charges with their ground state (22 atoms, 36 k-points, further k-points of its own for the field's response, spin-polarised): 3.6 min on 16 vCPUs (AMD EPYC).", "phono3py and FourPhonon, phonon Boltzmann transport with three-phonon scattering and randomly sampled four-phonon processes, after a fit of force constants to given forces (22 atoms, 343 three-phonon q-points): 2.5 min on 16 vCPUs (Intel Xeon).", "Together these used 17 vCPU-hours."]}}